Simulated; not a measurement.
{"material": "amorphous SiO₂/largely crystalline HfO₂ with an oxide layer of 50% Mo and 50% Ti", "family": "dipole layers between amorphous silica and largely crystalline hafnia", "design": {"dopant": "Mo", "codopant": "Ti", "share": 50}, "added_cations_1e14_per_cm2": {"Mo": 3.63, "Ti": 3.63}, "method": "Learned potentials made this structure. NEP89 quenched the two films, and PET-MAD relaxed them, and then, with every mass set to 25 u, melted the middle of the stack at 5000 K, held it at 3200 K for 4.5 ps, cooled it to 1400 K in 9 ps and then to 100 K, and relaxed it. r²SCAN at 500 eV (PAW, Γ point, dipole correction) then relaxed it for up to 12 steps, towards 0.12 eV/Å. Atoms tagged 0 stayed where the potentials put them, and those tagged 2 moved as one body. The undoped stacks' and crystalline oxides' values were calculated beforehand in the DFT code, with the same PAW files. A threshold shift is the vacuum step of a blank, which is the same stack with a layer of HfO₂, less this stack's.", "check_against_measurements": "This method missed its check: for six elements, differences between mean shifts were 0.32 V off, where 0.25 was allowed and predicting no change gives 0.44. That supports a large change's direction, and not its size. The other quantities are unchecked. No measured shift was compared for Mo. Measured with Ti alone, in other stacks: about +0.25 V for 1 nm of its oxide (Maeng et al., Applied Physics Letters 96, 082905, 2010).", "limits": "There is no silicon channel, gate metal or fixed charge, and the layer was put at the interface by hand. The potentials have no explicit long-range electrostatics. PET-MAD's energies favour large dipoles more than r²SCAN's do, so it probably exaggerates differences between layers. The slab's free faces can set its gap. The melt's height is fixed by an assumed volume for each oxide, which the added thickness mostly repeats.", "note": "This is one small glass. Its step scatters from glass to glass by 0.6 to 1.2 V, depending on the layer, so only the mean of many is a prediction. A state's shares are as the DFT code divides it among the atoms, and another division would give other shares.", "zero_of_the_shifts": "The blank only adds HfO₂ to HfO₂, which should shift nothing, yet its vacuum step lies 0.26 ± 0.05 V from that of the stack with no layer, for an unknown cause. So the zero of these shifts is unsure by about that much, and those from the blank were mostly more negative than the measured ones.", "threshold_shift_of_all_cells_V": {"mean": -0.268, "standard_error": 0.067, "cells": 127, "mean_from_the_stack_with_no_layer": -0.002}, "r2SCAN": {"vacuum_step_hafnia_less_silica_eV": -1.553, "slab_gap_eV": 2.119, "highest_filled_state_shares": {"Si": 0.0, "O": 0.94, "Hf": 0.06, "Mo": 0.0, "Ti": 0.0}, "lowest_empty_state_shares": {"Si": 0.0, "O": 0.36, "Hf": 0.03, "Mo": 0.52, "Ti": 0.09}, "threshold_shift_V": 0.392, "largest_force_left_eV_per_angstrom": 0.078, "dopants": {"Mo": {"effective_coordination_number": 3.93, "oxygen_bond_angstrom": 1.786, "share_of_its_oxygens_on_Si": 0.06, "share_of_its_oxygens_on_Hf": 0.53}, "Ti": {"effective_coordination_number": 3.87, "oxygen_bond_angstrom": 1.832, "share_of_its_oxygens_on_Si": 0.31, "share_of_its_oxygens_on_Hf": 0.5}}, "Si_O_Si_bridges": 44, "oxygens_on_one_Si": 8, "O_O_bonds": 0}, "structure_from_the_learned_potentials": {"cell_angstrom": [10.5, 10.5, 30.0], "elements": "Si Si O O Si O Si O Si Si O O O O O O Si O O Si O O Si O O O O O Si O O O O Si O O Si Si O O Si O Si Si O O Si Si O O O O O O Si O O O O O O O Si O O Si O Si Si O O Si O O O O O O Hf O Hf O O O Hf O O O O O O O Hf O O Hf O O O Hf O Hf Hf Hf Hf O Hf O Hf Hf O Hf O O O O O Hf O O Hf Hf O O Hf Hf O O O O O O O O O Hf Hf O O O Hf O Hf Hf O Mo O Mo O Ti O O O O O O O Ti O O Ti O O Mo Mo O Ti O O O O O", "tags": "0101000011100001110111100100111111100110000111000101011000111001111011102221111221112111112212221111212212212112212121122121211112111222112111121111111111111111111111111111", "positions_angstrom": [[4.026, 0.804, 6.023], [8.895, 4.598, 10.32], [7.85, 9.579, 5.177], [8.066, 5.916, 9.842], [6.425, 9.243, 5.935], [7.815, 1.216, 8.391], [9.622, 6.257, 5.852], [5.628, 2.714, 8.67], [4.858, 7.877, 10.673], [2.636, 2.534, 10.568], [1.746, 5.641, 11.45], [0.784, 2.546, 5.332], [5.471, 4.987, 5.383], [0.204, 5.222, 5.152], [9.85, 6.064, 7.471], [6.026, 7.645, 9.557], [6.944, 2.148, 9.448], [1.922, 9.866, 9.353], [6.724, 6.075, 7.444], [6.652, 6.233, 9.065], [10.21, 4.373, 9.414], [3.584, 3.759, 10.115], [0.797, 4.462, 12.04], [9.876, 7.841, 5.505], [8.093, 5.905, 5.343], [4.785, 9.474, 11.011], [2.8, 4.302, 5.271], [1.184, 4.244, 7.345], [7.657, 8.695, 13.817], [6.328, 1.632, 10.852], [1.597, 6.242, 8.889], [2.066, 1.952, 9.18], [4.259, 10.483, 13.397], [4.69, 3.997, 8.965], [5.601, 5.143, 9.6], [3.598, 0.368, 7.556], [8.024, 10.09, 8.3], [1.949, 6.793, 10.349], [5.104, 6.937, 11.936], [4.524, 2.376, 5.867], [1.084, 0.961, 5.635], [5.212, 10.276, 5.551], [9.383, 9.387, 5.747], [8.836, 10.227, 11.316], [9.683, 4.66, 11.761], [3.509, 1.39, 11.298], [1.238, 4.073, 5.733], [2.177, 0.593, 8.345], [4.113, 4.438, 7.524], [4.966, 0.864, 15.769], [6.049, 7.687, 5.536], [3.396, 7.431, 10.137], [2.629, 0.649, 5.155], [8.211, 9.697, 9.88], [5.472, 0.507, 14.306], [6.734, 9.429, 7.537], [9.28, 9.691, 7.352], [1.032, 0.646, 7.223], [7.966, 3.3, 10.061], [1.413, 3.062, 11.485], [0.843, 7.908, 10.726], [10.432, 10.447, 5.054], [4.257, 4.004, 5.967], [8.539, 1.175, 11.919], [7.061, 7.239, 13.665], [1.236, 9.463, 10.765], [10.429, 10.302, 11.072], [0.467, 5.274, 8.365], [3.761, 10.399, 11.873], [8.419, 9.15, 12.481], [2.317, 9.675, 11.949], [6.55, 6.152, 5.85], [5.455, 9.671, 24.134], [7.921, 8.252, 22.792], [2.906, 9.795, 24.247], [0.516, 5.687, 18.229], [1.1, 4.525, 13.636], [0.152, 1.077, 22.232], [7.538, 0.944, 19.389], [10.428, 9.822, 24.29], [9.757, 1.248, 23.938], [6.326, 5.32, 15.393], [0.271, 8.099, 22.289], [2.661, 4.227, 18.707], [9.524, 4.586, 23.805], [4.186, 6.071, 16.842], [8.749, 1.695, 16.236], [4.975, 3.473, 16.814], [7.331, 5.339, 17.862], [9.154, 4.557, 19.588], [3.017, 6.452, 24.175], [7.945, 4.4, 22.621], [10.084, 2.711, 20.144], [0.521, 2.911, 24.084], [8.39, 6.278, 24.265], [6.677, 9.856, 22.564], [10.189, 4.13, 16.129], [6.83, 0.085, 17.581], [5.273, 5.05, 22.022], [5.842, 5.735, 13.269], [5.485, 1.196, 22.329], [6.219, 8.078, 19.925], [4.16, 8.134, 23.686], [1.85, 2.907, 22.558], [5.18, 1.591, 17.576], [2.673, 8.161, 22.272], [1.562, 9.858, 22.641], [9.615, 7.0, 16.793], [4.212, 0.948, 23.938], [3.692, 1.054, 20.338], [0.376, 2.788, 18.246], [9.582, 7.927, 23.842], [0.33, 6.338, 24.146], [5.552, 7.903, 21.944], [2.75, 4.699, 22.331], [4.536, 7.754, 18.855], [5.738, 1.638, 24.946], [3.775, 4.725, 20.403], [7.184, 9.754, 20.523], [8.608, 2.858, 24.646], [6.886, 6.226, 22.748], [7.187, 4.128, 19.735], [7.996, 0.768, 23.216], [7.037, 2.687, 18.33], [4.28, 4.835, 23.84], [3.016, 8.279, 20.11], [2.504, 6.38, 20.544], [4.375, 9.646, 20.648], [0.231, 4.635, 22.171], [3.436, 2.912, 24.009], [8.026, 2.458, 20.713], [9.864, 8.09, 19.433], [5.325, 4.833, 19.174], [5.509, 6.664, 24.122], [2.69, 1.043, 22.417], [1.644, 6.362, 22.577], [3.415, 8.024, 16.875], [2.786, 9.603, 15.865], [5.968, 4.191, 24.626], [3.942, 2.906, 20.978], [8.989, 6.486, 18.671], [5.34, 8.483, 16.401], [0.346, 9.668, 18.947], [6.797, 2.705, 23.707], [7.416, 8.003, 18.16], [1.249, 4.215, 17.634], [5.555, 1.209, 19.605], [9.72, 2.645, 15.219], [6.71, 4.236, 12.393], [1.207, 10.386, 15.537], [6.167, 1.782, 13.623], [8.5, 8.645, 15.267], [1.752, 6.947, 15.6], [2.074, 8.491, 18.334], [6.597, 9.805, 14.426], [8.746, 2.969, 13.811], [0.456, 9.112, 14.436], [7.208, 2.43, 12.319], [3.931, 5.368, 13.993], [0.248, 10.011, 16.995], [2.348, 5.286, 14.716], [9.637, 0.778, 19.43], [1.442, 2.652, 20.612], [10.345, 7.577, 15.269], [5.668, 5.075, 16.984], [2.298, 4.104, 16.112], [6.985, 9.021, 16.645], [9.866, 6.566, 14.04], [3.395, 1.198, 18.363], [1.735, 9.944, 20.482], [7.347, 6.426, 20.429], [0.745, 1.59, 14.928]]}, "structure_after_r2SCAN": {"cell_angstrom": [10.5, 10.5, 30.0], "elements": "Si Si O O Si O Si O Si Si O O O O O O Si O O Si O O Si O O O O O Si O O O O Si O O Si Si O O Si O Si Si O O Si Si O O O O O O Si O O O O O O O Si O O Si O Si Si O O Si O O O O O O Hf O Hf O O O Hf O O O O O O O Hf O O Hf O O O Hf O Hf Hf Hf Hf O Hf O Hf Hf O Hf O O O O O Hf O O Hf Hf O O Hf Hf O O O O O O O O O Hf Hf O O O Hf O Hf Hf O Mo O Mo O Ti O O O O O O O Ti O O Ti O O Mo Mo O Ti O O O O O", "tags": "0101000011100001110111100100111111100110000111000101011000111001111011102221111221112111112212221111212212212112212121122121211112111222112111121111111111111111111111111111", "positions_angstrom": [[4.026, 0.804, 6.023], [8.903, 4.564, 10.324], [7.85, 9.579, 5.177], [8.063, 5.879, 9.854], [6.425, 9.243, 5.935], [7.815, 1.216, 8.391], [9.622, 6.257, 5.852], [5.628, 2.714, 8.67], [4.905, 7.834, 10.73], [2.659, 2.512, 10.566], [1.737, 5.594, 11.495], [0.784, 2.546, 5.332], [5.471, 4.987, 5.383], [0.204, 5.222, 5.152], [9.85, 6.064, 7.471], [6.037, 7.628, 9.573], [6.942, 2.141, 9.45], [1.932, 9.862, 9.36], [6.724, 6.075, 7.444], [6.659, 6.219, 9.064], [10.216, 4.368, 9.415], [3.59, 3.751, 10.12], [0.799, 4.394, 12.052], [9.876, 7.841, 5.505], [8.093, 5.905, 5.343], [4.794, 9.432, 11.055], [2.8, 4.302, 5.271], [1.184, 4.244, 7.345], [7.715, 8.496, 13.82], [6.341, 1.605, 10.855], [1.61, 6.216, 8.922], [2.079, 1.949, 9.179], [4.265, 10.479, 13.419], [4.69, 3.996, 8.962], [5.606, 5.133, 9.606], [3.598, 0.368, 7.556], [8.024, 10.09, 8.3], [1.973, 6.737, 10.391], [5.253, 6.927, 11.996], [4.524, 2.376, 5.867], [1.084, 0.961, 5.635], [5.212, 10.276, 5.551], [9.383, 9.387, 5.747], [8.834, 10.06, 11.326], [9.691, 4.606, 11.766], [3.544, 1.373, 11.292], [1.238, 4.073, 5.733], [2.177, 0.593, 8.345], [4.113, 4.438, 7.524], [5.109, 0.574, 15.828], [6.049, 7.687, 5.536], [3.443, 7.333, 10.248], [2.629, 0.649, 5.155], [8.201, 9.64, 9.865], [5.551, 0.33, 14.319], [6.734, 9.429, 7.537], [9.28, 9.691, 7.352], [1.032, 0.646, 7.223], [7.995, 3.256, 10.062], [1.422, 3.008, 11.48], [0.894, 7.876, 10.757], [10.432, 10.447, 5.054], [4.257, 4.004, 5.967], [8.477, 0.962, 11.995], [7.172, 7.003, 13.805], [1.258, 9.436, 10.77], [10.417, 10.222, 11.076], [0.467, 5.274, 8.365], [3.776, 10.386, 11.891], [8.463, 8.91, 12.454], [2.32, 9.688, 11.962], [6.55, 6.152, 5.85], [5.529, 9.141, 24.194], [7.995, 7.722, 22.852], [2.98, 9.265, 24.307], [0.594, 5.391, 18.227], [1.113, 4.392, 13.651], [0.27, 0.501, 22.339], [7.639, 0.53, 19.501], [10.503, 9.292, 24.35], [9.831, 0.718, 23.998], [6.332, 4.94, 15.371], [0.339, 7.548, 22.345], [2.685, 3.818, 18.726], [9.598, 4.056, 23.865], [4.23, 5.742, 16.799], [8.709, 1.503, 16.121], [5.027, 3.107, 16.872], [7.346, 4.982, 17.877], [9.211, 4.236, 19.579], [3.091, 5.922, 24.235], [8.019, 3.87, 22.681], [10.16, 2.398, 20.113], [0.595, 2.381, 24.144], [8.464, 5.748, 24.325], [6.751, 9.326, 22.624], [10.264, 3.88, 16.141], [6.979, -0.271, 17.647], [5.352, 4.51, 22.083], [5.88, 5.604, 13.288], [5.559, 0.666, 22.389], [6.225, 7.651, 19.983], [4.234, 7.604, 23.746], [1.924, 2.377, 22.618], [5.3, 1.224, 17.654], [2.747, 7.631, 22.332], [1.636, 9.328, 22.701], [9.623, 6.732, 16.79], [4.286, 0.418, 23.998], [3.82, 0.532, 20.4], [0.413, 2.485, 18.219], [9.656, 7.397, 23.902], [0.404, 5.808, 24.206], [5.608, 7.407, 22.023], [2.825, 4.169, 22.391], [4.572, 7.258, 18.878], [5.812, 1.108, 25.006], [3.808, 4.206, 20.436], [7.259, 9.3, 20.59], [8.682, 2.328, 24.706], [6.96, 5.696, 22.808], [7.245, 3.772, 19.763], [8.07, 0.238, 23.276], [7.086, 2.276, 18.409], [4.354, 4.305, 23.9], [3.052, 7.76, 20.134], [2.552, 5.868, 20.594], [4.493, 9.086, 20.627], [0.278, 4.097, 22.207], [3.51, 2.382, 24.069], [8.137, 2.093, 20.728], [9.91, 7.76, 19.433], [5.356, 4.386, 19.229], [5.583, 6.134, 24.182], [2.764, 0.513, 22.477], [1.718, 5.832, 22.637], [3.489, 7.708, 16.902], [2.863, 9.314, 15.921], [6.042, 3.661, 24.686], [3.971, 2.393, 21.027], [9.046, 6.145, 18.66], [5.42, 8.207, 16.461], [0.442, 9.308, 18.996], [6.872, 2.175, 23.767], [7.442, 7.622, 18.216], [1.304, 3.915, 17.606], [5.663, 0.755, 19.695], [9.785, 2.418, 15.187], [6.736, 4.114, 12.416], [1.297, 10.127, 15.597], [6.264, 1.638, 13.706], [8.571, 8.504, 15.277], [1.782, 6.71, 15.628], [2.144, 8.105, 18.363], [6.593, 9.566, 14.323], [8.908, 2.83, 13.739], [0.55, 8.894, 14.464], [7.236, 2.297, 12.35], [3.953, 5.263, 13.981], [0.33, 9.654, 17.031], [2.39, 5.088, 14.737], [9.743, 0.412, 19.471], [1.47, 2.166, 20.668], [10.389, 7.377, 15.298], [5.702, 4.72, 16.974], [2.366, 3.85, 16.092], [7.087, 8.676, 16.718], [9.912, 6.398, 14.05], [3.518, 0.733, 18.436], [1.826, 9.445, 20.547], [7.362, 5.989, 20.484], [0.811, 1.34, 15.002]]}, "run_times": ["melt and quench of 2 cells with the learned potential PET-MAD, 64 runs (172 atoms): 2,129 to 6,232 s each on 4 vCPUs (AMD EPYC, Intel Xeon).", "r²SCAN relaxation, 128 runs (172 atoms): 163 to 1,168 s each on 16 vCPUs (AMD EPYC, Intel Xeon).", "HSE06 single point, 4 runs (172 atoms): 788 to 1,011 s each on 16 vCPUs (AMD EPYC)."]}